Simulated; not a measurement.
{"formula": "Na3Rh(NO2)6", "space_group": "R-3m", "property": "effective masses", "method": {"name": "r²SCAN without spin–orbit coupling or phonons, as the bare bands' conductivity masses, averaged over each edge's carriers at 300 K", "program": "The DFT code and BoltzTraP2 26.3.1"}, "notes": ["A carrier's mass is the harmonic mean over directions.", "The distance to the next band is the least at one k-point, among the states within 0.1 eV of the edge.", "Coordinates of k are in the reciprocal axes of the conventional cell.", "The remaining notes are on the crystal's structure and ground state.", "In our tests on compounds of Rh, Ir, Pd, Pt or Au with oxygen or a halogen, the gap in r²SCAN was typically 30 to 50% narrower than HSE06's, which may itself be too wide."], "caution": "Some of these results are doubtful; see the notes after them.", "structure": {"cell": {"a": 7.945, "c": 14.718}, "sites": [["Na", "3a", 0, 0, 0], ["Na", "6c", 0, 0, 0.2328], ["Rh", "3b", 0, 0, 0.5], ["N", "18h", 0.1259, 0.8741, 0.5773], ["O", "18h", 0.1244, 0.8756, 0.6607], ["O", "18h", 0.1283, 0.8717, 0.1291]], "relaxed_in": "r²SCAN", "starting_structure": "a measured one from the Crystallography Open Database"}, "values": {"electron_mass_mₑ": 8.7, "electron_masses_by_direction_mₑ": {"in the ab plane": 7.6, "along c": 12}, "electron_density_of_states_mass_mₑ": 18, "effective_density_of_conduction_states_at_300_K_per_cm3": 1.9e+21, "conduction_bottom_at": "near k = (0.28, 0, 1.22)", "distance_to_the_next_conduction_band_eV": 0.0, "hole_mass_mₑ": 2.6, "hole_masses_by_direction_mₑ": {"in the ab plane": 3.1, "along c": 1.9}, "hole_density_of_states_mass_mₑ": 9.3, "effective_density_of_valence_states_at_300_K_per_cm3": 7.1e+20, "valence_top_at": "zone-boundary point k = (0, 0, 1.5)", "distance_to_the_next_valence_band_eV": 0.0}, "ground_state": {"method": "r²SCAN", "program": "dft", "energy_above_hull_meV_per_atom": 65, "magnetic_order": "none"}, "notes_on_the_results": {"notes": ["The conduction band comes within 0.02 eV of its bottom at the zone-boundary point k = (0, 0, 1.5) too.", "Two bands meet at the valence top.", "HSE06 puts the conduction bottom near k = (0.18, 0, 1.24), so the electrons' masses may differ from these.", "HSE06 puts the valence top near k = (0.18, 0, 1.24), so the holes' masses may differ from these."], "on_the_method": {"known_error": "We have no test on bands as narrow as its electrons', whose masses depend strongly on the functional, and whose real carriers often hop as small polarons."}}, "run_times": {"this_property": ["r²SCAN single point with band energies, 5 runs (22 atoms, 50 k-points): from 5 s (bands at 31 k-points) to 28 s (bands at 320 k-points) on 16 vCPUs (AMD EPYC), summing to 79 s.", "r²SCAN single point with band energies, 2 runs (22 atoms, 50 k-points): 7 s (bands at 2 k-points) and 9 s (bands at 11 k-points) on 4 vCPUs (AMD EPYC).", "BoltzTraP2, band interpolation and Boltzmann transport (22 atoms, 7 bands, 397 irreducible k-points): 27 s on 4 vCPUs (AMD EPYC).", "Together these used 24 vCPU-minutes."]}}